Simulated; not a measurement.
{"formula": "CeMgTeO6", "space_group": "P-31c", "property": "refractive index and optical absorption", "method": {"name": "r²SCAN by independent particles, moved to HSE06's gap, without excitons, local fields, phonons or spin–orbit coupling", "program": "dft", "known_error": "In our tests on 54 crystals with direct gaps over 1.2 eV, it missed the refractive index measured below the gap by 3% on average, while Abbe numbers were about a quarter too high, and absorption near the edge was often only half the measured."}, "notes": ["If p, d or f levels of Te form a band edge, spin–orbit coupling mixes them, which can brighten a weak or forbidden transition, though not one that parity forbids. r²SCAN misplaces the f levels of Ce, so the transitions from or to them are unreliable.", "The onsets share the error of HSE06's gap. In our three tests on gaps that end in an empty f level, HSE06 without spin–orbit coupling lay 0 to 1.1 eV above the measured optical gap.", "Coordinates of k are in the reciprocal axes of the conventional cell.", "The remaining notes are on the crystal's structure and ground state.", "The gap in r²SCAN is typically 20 to 30% too narrow, by our tests."], "caution": "Some of these results are doubtful; see the notes after them.", "values": {"refractive_index_at_long_wavelengths": 2.02, "electronic_permittivity": 4.07, "refractive_index_at_589_nm": 2.09, "refractive_index_at_589_nm_by_polarisation": {"across c": 2.08, "along c": 2.11}, "birefringence_at_long_wavelengths": 0.02, "birefringence_at_589_nm": 0.029, "abbe_number": 17, "onset_of_direct_absorption_at_1_per_μm_eV": 3.41, "onset_above_band_gap_eV": 0.09, "onset_of_direct_absorption_at_10_per_μm_eV": 3.8, "direct_absorption_at_589_nm_per_μm": 0, "efficiency_of_an_ideal_solar_cell_0.5_μm_thick_by_direct_absorption_percent": 1.5}, "structure": {"cell": {"a": 5.194, "c": 9.71}, "sites": [["Ce", "2b", 0, 0, 0], ["Mg", "2c", "1/3", "2/3", 0.25], ["Te", "2d", "2/3", "1/3", 0.25], ["O", "12i", 0.0215, 0.3658, 0.6384]], "relaxed_in": "r²SCAN", "starting_structure": "a calculated one from the Alexandria database"}, "ground_state": {"method": "r²SCAN", "program": "dft", "energy_above_hull_meV_per_atom": 15, "magnetic_order": "none"}, "notes_on_the_results": {"notes": ["Every transition is moved up by 1.54 eV, which makes the least direct gap 3.41 eV, as in HSE06. The band gap in HSE06 is 3.32 eV, and without phonons nothing is absorbed between the two.", "The transition across r²SCAN's least direct gap, at a point near k = (0.21, 0.12, 0.13), is weak: its Kane energy 2|p|²/m is 0.01 eV, as a mean over polarisations (0.02 across c and 0.00 along c). That is summed over the 2 transitions within about 0.03 eV of the lowest. No transition at that point up to 3.0 eV higher has a mean Kane energy of 1 eV.", "The polarisations' onsets lie close together: their spread, from where one reaches 1 per μm to where all do, is 0.02 eV.", "Up to 10 eV, the mean ε₂, smoothed by 0.1 eV, has peaks of 2.7 at 4.5 eV, 3.8 at 5.2 eV, 2.1 at 7.5 eV and 3.2 at 9.8 eV.", "Spin–orbit coupling, which is left out, narrows the least direct gap by 0.10 eV, and may move the onsets by as much."]}, "run_times": {"this_property": ["HSE06 single point with band energies (18 atoms, 48 k-points, bands at 4 k-points): 2.7 min on 16 vCPUs (Intel Xeon).", "r²SCAN single point with independent-particle optics (18 atoms, 75 k-points, 149 bands, k·p interpolation between the k-points): 62 s on 4 vCPUs (Intel Xeon).", "r²SCAN single point with independent-particle optics (18 atoms, 75 k-points, 1 k-point for the optics, 50 empty bands): 24 s on 4 vCPUs (Intel Xeon).", "Together these used 49 vCPU-minutes."]}}